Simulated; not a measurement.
{"formula": "Ba3Lu4O9", "space_group": "R3", "property": "band gap", "method": {"name": "HSE06, without phonons or spin–orbit coupling, but for the values that name the coupling", "program": "dft"}, "notes": ["The change that spin–orbit coupling makes to the gap is from HSE06 made self-consistent with it."], "structure": {"cell": {"a": 5.999, "c": 24.866}, "sites": [["Ba", "3a", 0, 0, 0], ["Ba", "3a", 0, 0, 0.1617], ["Ba", "3a", 0, 0, 0.5829], ["Lu", "3a", 0, 0, 0.2987], ["Lu", "3a", 0, 0, 0.4234], ["Lu", "3a", 0, 0, 0.7373], ["Lu", "3a", 0, 0, 0.8623], ["O", "9b", 0.0009, 0.5413, 0.5808], ["O", "9b", 0.0137, 0.4429, 0.0247], ["O", "9b", 0.1133, 0.7645, 0.4684]], "relaxed_in": "r²SCAN", "starting_structure": "a calculated one from the Materials Project"}, "values": {"band_gap_eV": 5.0, "gap_type": "direct", "valence_top_at": "Γ", "conduction_bottom_at": "Γ", "least_direct_gap_eV": 5.0, "band_gap_with_spin_orbit_eV": 4.97, "least_direct_gap_with_spin_orbit_eV": 4.97}, "measured": ["Measured: band gap 5.64 eV (powder, diffuse reflectance)."], "ground_state": {"method": "r²SCAN", "program": "dft", "energy_above_hull_meV_per_atom": 0, "band_gap_eV": 3.95, "magnetic_order": "none"}, "notes_on_the_results": {"on_the_method": {"known_error": "In our tests on crystals other than halides to which it gave 4 to 6 eV, HSE06 missed 14 measured band gaps by 0.4 eV on average, nearly always too narrow, and 28 edges of absorption by as much, either way."}}, "run_times": {"this_property": ["HSE06 single point with band energies (16 atoms, 25 k-points, bands at 2 k-points): 92 s on 16 vCPUs (Intel Xeon).", "r²SCAN+SOC single point with band energies (16 atoms, 25 k-points, with a search for the band edges): 2.9 min on 16 vCPUs (AMD EPYC).", "HSE06+SOC single point (16 atoms, 25 k-points): 4.2 min on 16 vCPUs (AMD EPYC).", "Together these used 2.3 vCPU-hours."]}}